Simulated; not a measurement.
{"title": "GeH₄(g) + Cl* → GeH₃* + HCl(g), at a surface Ge atom on Cl-covered Ge(110)", "sort": "exchange with a surface group", "process": "epitaxy on Ge from the vapour, or its doping, pretreatment or contamination", "equation": "GeH₄(g) + Cl* → GeH₃* + HCl(g)", "surface": "Cl-covered Ge(110): unreconstructed. Each dangling bond bears Cl. That layer is crowded, so taking an atom from it also relieves strain. The site is a surface Ge atom. In the equation, * marks a group on the surface.", "molecules": ["germane"], "series": [{"series": "exchange with a surface group, as the reaction changes (crystal: Ge; face: (110); cover of the other sites: Cl; at a surface Ge atom)", "what_changes": "the reaction", "here": "GeH₄(g) + Cl* → GeH₃* + HCl(g)"}, {"series": "exchange with a surface group, as the crystal changes (reaction: GeH₄(g) + Cl* → GeH₃* + HCl(g); face: (110); cover of the other sites: Cl)", "what_changes": "the crystal", "here": "Ge, at a surface Ge atom"}, {"series": "exchange with a surface group, as the face changes (reaction: GeH₄(g) + Cl* → GeH₃* + HCl(g); crystal: Ge; cover of the other sites: Cl; at a surface Ge atom)", "what_changes": "the face", "here": "(110)"}], "method": {"slab": "The slab has 5 atomic layers, and was built at the bulk's r²SCAN+rVV10 lattice constants. Its lowest layer is held, as is the underside's ending of H. The top's reconstruction and cover were chosen, and weren't tested against others. For this record DFT relaxed all but the 24 held atoms of the slab's 84 (Ge₆₀H₁₂Cl₁₂), in a periodic cell of 12.00 by 11.31 Å at 90° (1.36 nm²) that is 30 Å high.", "dft": "Plane-wave PAW DFT in our DFT code, with a cutoff of 510 eV (around which the plane waves fade out), a 2×2 mesh of k-points shifted from Γ by 0.5 and 0.5 of a step, Gaussian smearing of 0.02 eV and a dipole correction. Each gas is one molecule in a box, at the same cutoff. Structures were converged on r²SCAN+rVV10's own forces, to 0.03 eV/Å unless a doubt says otherwise, by our optimiser, in which a learned potential only chooses the next point. Each energy is then a single point with a search for lower electronic states, magnetic ones included. The values in HSE06-D3(BJ), rev-vdW-DF2, RPBE and ωB97M-V are such single points on r²SCAN+rVV10's structures, and not those methods' own minima or saddles. RPBE has no dispersion term, so can put a state that dispersion binds, as it does a large adsorbed molecule, far too high.", "search": "Paths were searched with the potential PET-MAD (PET-MAD-S 1.6, learned from r²SCAN without spin), with D3(BJ) added. From 1 choice of reacting atoms it relaxed 100 poses with the bonds half made, tried to climb from 6 of them to saddles, and drove the bonds from 10 other starts, and found 16 paths, repeats included. One of the lowest paths was then tried in DFT. Each saddle has a negative curvature in DFT, and was followed down on both sides. A lower path, or another reaction altogether, may exist. Any barrier between the gas and the path's start wasn't searched for in DFT.", "clusters": "A value “on a cluster” is the slab's in ωB97M-V, plus the named method's less ωB97M-V's on H13ClGe5, which is cut from each structure around the reacting atoms, with H on its 9 cut bonds. A gas is its own cluster. Those runs are our DFT code's, all-electron and scalar-relativistic, with the functionals in x2c-TZVPPall with added diffuse functions, and with no counterpoise correction. CCSD(T) is on restricted Hartree–Fock orbitals, with a frozen core and frozen natural orbitals, in x2c-TZVPPall, and MP2 adds the step to x2c-QZVPPall with diffuse functions, without extrapolating. Whatever the cluster leaves out, such as most of a molecule's binding by dispersion, stays the hybrid's. As a test of the cut, the change from r²SCAN+rVV10 to ωB97M-V in the barrier differs by 0.08 eV between cluster and slab, or 3% of that value.", "zero_point_terms": "They are harmonic, from the vibrations of 10 atoms at and around the reacting bonds, with all the others held. Each is for r²SCAN+rVV10's own states, and needn't suit a method whose value is between others.", "warnings": "The optimiser's points go through the program's interface for dynamics, which can warn of a trajectory's energy whenever the search jumps to an unrelated structure. A real change of electronic state at a given structure shows against its single point, and is then listed as a doubt."}, "known_errors": ["This sort of step hasn't been checked against measurements. Where 17 of our saddles' energies from the gas were set against experiments, mostly for small molecules on silicon and metals, r²SCAN+rVV10 was off by 0.38 eV on average (70% of their mean size), and too low in 16. On the same structures the error was 0.30 eV (55%) in rev-vdW-DF2, 0.28 eV (51%) in RPBE.", "In 94 random steps of this kind, a second search with two to four times the tries found a path more than 0.1 eV lower, or one with no barrier, in 6, where barriers averaged 1.0 eV. Six slower ones hadn't ended, and neither search can find a mechanism that wasn't among its routes.", "On our structures, mostly of non-metals, VASP's single points repeated 133 of r²SCAN+rVV10's barriers to 0.008 eV on average (1% of their mean size), and 159 reaction energies to 0.012 eV (1%). A finer k-mesh moved such values by under 0.01 eV on average (under 1%), and by 0.17 eV at most.", "Energies are electronic ones, extrapolated to no smearing, with no zero-point, thermal or entropy terms and no spin–orbit coupling. They hold for this slab and coverage, and the slab's size wasn't varied for this case."], "doubts": ["Some of these results are doubtful; see the notes after them."], "reacting_bonds": {"site_and_mechanism": "the two bonds swap partners", "bonds_to_form": ["Ge85–Ge8", "H86–Cl83"], "bonds_to_break": ["Ge85–H86", "Ge8–Cl83"]}, "outcome": "One saddle was found on the path.", "values": [{"quantity": "barrier", "definition": "The energy of the saddle less that of the path's start.", "eV": {"r²SCAN+rVV10": 2.47, "CCSD(T) on a cluster": 2.71, "HSE06-D3(BJ)": 2.47, "rev-vdW-DF2": 2.25, "RPBE": 3.06, "ωB97M-V": 2.7}, "agreement": "The slab's 4 methods with dispersion span 0.45 eV, or 18% of r²SCAN+rVV10's value.", "zero_point_term_to_add_eV": {"r²SCAN+rVV10": -0.06}}, {"quantity": "saddle's energy from the gas", "definition": "The energy of the saddle less that of the reactants apart. It's negative where the saddle lies below the gas's level.", "eV": {"r²SCAN+rVV10": 2.27, "CCSD(T) on a cluster": 2.5, "HSE06-D3(BJ)": 2.29, "rev-vdW-DF2": 1.99, "RPBE": 3.12, "ωB97M-V": 2.5}, "agreement": "The slab's 4 methods with dispersion agree on the sign, and span 0.51 eV, or 22% of r²SCAN+rVV10's value. RPBE, without dispersion, has the same sign as r²SCAN+rVV10.", "zero_point_term_to_add_eV": {"r²SCAN+rVV10": -0.04}}, {"quantity": "reverse barrier", "definition": "The energy of the saddle less that of the path's end.", "eV": null, "withheld_because": ["The path's end lies far above the products apart, with the same bonds, so it's a strained form, and not the product at rest."]}, {"quantity": "largest rise", "definition": "Each method's own largest rise from one state to a later one, between the reactants and the products, among the states that it calculated. In r²SCAN+rVV10 it's from the path's start to the saddle.", "eV": {"r²SCAN+rVV10": 2.47, "CCSD(T) on a cluster": 2.71, "HSE06-D3(BJ)": 2.47, "rev-vdW-DF2": 2.25, "RPBE": 3.12, "ωB97M-V": 2.7}, "agreement": "The slab's 4 methods with dispersion span 0.45 eV, or 18% of r²SCAN+rVV10's value.", "zero_point_term_to_add_eV": {"r²SCAN+rVV10": -0.06}}, {"quantity": "adsorption energy", "definition": "The energy of the path's start less that of the reactants apart. It's negative where the gas binds, before it reacts. Only places near the reacting sites were searched.", "eV": {"r²SCAN+rVV10": -0.2, "CCSD(T) on a cluster": -0.21, "HSE06-D3(BJ)": -0.18, "rev-vdW-DF2": -0.27, "RPBE": 0.06, "ωB97M-V": -0.21}, "agreement": "The slab's 4 methods with dispersion agree on the sign, and span 0.09 eV, or 45% of r²SCAN+rVV10's value. RPBE, without dispersion, has the opposite sign to r²SCAN+rVV10.", "zero_point_term_to_add_eV": {"r²SCAN+rVV10": 0.02}}, {"quantity": "reaction energy", "definition": "The energy of the products apart less that of the reactants apart. It's negative where the step releases energy. The surface after was relaxed from this path's end, and may not be in its lowest form.", "eV": {"r²SCAN+rVV10": -0.04, "CCSD(T) on a cluster": -0.16, "HSE06-D3(BJ)": -0.09, "rev-vdW-DF2": -0.15, "RPBE": 0.1, "ωB97M-V": -0.11}, "agreement": "The slab's 4 methods with dispersion agree on the sign, and span 0.11 eV. RPBE, without dispersion, has the opposite sign to r²SCAN+rVV10.", "zero_point_term_to_add_eV": {"r²SCAN+rVV10": -0.01}}, {"quantity": "reaction energy before anything leaves", "definition": "The energy of the path's end less that of the reactants apart.", "eV": null, "withheld_because": ["The path's end lies far above the products apart, with the same bonds, so it's a strained form, and not the product at rest."]}, {"quantity": "desorption energy of what leaves", "definition": "The energy of the products apart less that of the path's end. It includes the surface's relaxation afterwards, and no barrier to it was searched for.", "eV": null, "withheld_because": ["The path's end lies far above the products apart, with the same bonds, so it's a strained form, and not the product at rest."]}], "rate_constants": {"about": "log₁₀ of rates in s⁻¹ over one saddle at one site, by harmonic transition-state theory. Each takes its method's energies, and r²SCAN+rVV10's quantum vibrations of the atoms that the zero-point terms cover, with those under 50 cm⁻¹ raised to that. The spread is that of the methods with dispersion. It isn't the whole error, since tunnelling, other paths, anharmonic motion and the other atoms' entropy are left out. None is given where a barrier is too low for the theory, or from a molecule that the method binds by under 3kT. They haven't been checked against measurements, and aren't rates of growth or etching.", "tables": [{"of": "From the gas over the saddle. It's for a free site and an ideal gas at 1 Torr, and holds while adsorbed molecules mostly desorb again. None is given where they would mostly fill the site.", "rates": [{"celsius": 300, "log10_per_second": {"r²SCAN+rVV10": -17.4, "CCSD(T) on a cluster": -19.4, "HSE06-D3(BJ)": -17.5, "rev-vdW-DF2": -14.9, "RPBE": -24.9, "ωB97M-V": -19.4}, "spread_in_decades": 4.5}, {"celsius": 400, "log10_per_second": {"r²SCAN+rVV10": -14.4, "CCSD(T) on a cluster": -16.1, "HSE06-D3(BJ)": -14.5, "rev-vdW-DF2": -12.2, "RPBE": -20.7, "ωB97M-V": -16.0}, "spread_in_decades": 3.9}, {"celsius": 500, "log10_per_second": {"r²SCAN+rVV10": -12.1, "CCSD(T) on a cluster": -13.6, "HSE06-D3(BJ)": -12.2, "rev-vdW-DF2": -10.3, "RPBE": -17.6, "ωB97M-V": -13.6}, "spread_in_decades": 3.3}]}, {"of": "From the path's start over the saddle. The molecule can desorb instead, so this doesn't rank gases by how readily they react.", "rates": [{"celsius": 300, "log10_per_second": {"r²SCAN+rVV10": -10.5, "CCSD(T) on a cluster": -12.5, "HSE06-D3(BJ)": -10.4, "rev-vdW-DF2": -8.5, "RPBE": null, "ωB97M-V": -12.5}, "spread_in_decades": 4.0}, {"celsius": 400, "log10_per_second": {"r²SCAN+rVV10": -7.3, "CCSD(T) on a cluster": -9.1, "HSE06-D3(BJ)": null, "rev-vdW-DF2": -5.7, "RPBE": null, "ωB97M-V": -9.1}}, {"celsius": 500, "log10_per_second": {"r²SCAN+rVV10": null, "CCSD(T) on a cluster": null, "HSE06-D3(BJ)": null, "rev-vdW-DF2": -3.6, "RPBE": null, "ωB97M-V": null}}]}]}, "states": {"about": "All of these are r²SCAN+rVV10's, unless a key names another method. An atom's number is its place in the cell, and a bonded neighbour is any atom within about 1.3 times the sum of the covalent radii, which at a saddle can be a mere contact. Energies count from the surface before the step, with any arriving gas far away. An imaginary wavenumber is from DFT's curvature along a direction that the optimiser's model gave, so its size is a lower limit. Stiff vibrations are the harmonic ones above 1300 cm⁻¹, of the atoms around the reacting bonds alone. Bader's charges are left out where their basins were doubtful, and on a slab with covalent bonds between like atoms, where their signs can mislead. Löwdin's are on another scale, and are too positive by the electrons that their orbitals miss, as their mean shows. A slab's gap and edges are those of the whole thin slab at its k-points, surface states and underside included, so they aren't the material's own. Those points omit Γ, so they can overstate even the slab's gap, and serve only to compare states. Where a molecule has no bound empty level, its LUMO is a state of its box. The dipole is the whole cell's, and is positive where its positive end is on top.", "in_order": [{"state": "the surface before the step", "is": "a minimum", "lengths_Å": {"Ge8–Cl83": 2.14}, "bonded_neighbours_Å": {"Ge8": "Cl83 2.14, Ge5 2.41, Ge4 2.41, Ge20 2.43", "Cl83": "Ge8 2.14"}, "loewdin_charges_e": {"Ge8": 0.3, "Cl83": -0.18, "mean of all atoms": 0.03}, "gap_eV": {"r²SCAN+rVV10": 1.99, "HSE06-D3(BJ)": 2.4}, "band_edges_from_the_vacuum_eV": {"r²SCAN+rVV10": {"highest_filled": -6.7, "lowest_empty": -4.71}, "HSE06-D3(BJ)": {"highest_filled": -6.96, "lowest_empty": -4.56}}, "dipole_e_Å": -1.37}, {"state": "the arriving gas", "is": "a molecule of GeH₄", "lengths_Å": {"Ge85–H86": 1.52}, "stiff_vibrations_per_cm": [2165, 2175, 2176, 2176], "bonded_neighbours_Å": {"Ge85": "H86 1.52, H89 1.52, H88 1.52, H87 1.52", "H86": "Ge85 1.52"}, "loewdin_charges_e": {"Ge85": 0.39, "H86": -0.04, "mean of all atoms": 0.04}, "homo_lumo_gap_eV": {"r²SCAN+rVV10": 8.5, "HSE06-D3(BJ)": 8.66}}, {"state": "the path's start", "is": "a minimum", "energy_eV": -0.2, "lengths_Å": {"Ge85–Ge8": 5.28, "H86–Cl83": 3.5, "Ge85–H86": 1.52, "Ge8–Cl83": 2.14}, "stiff_vibrations_per_cm": [2158, 2167, 2169, 2174], "bonded_neighbours_Å": {"Ge8": "Cl83 2.14, Ge20 2.40, Ge4 2.41, Ge5 2.41", "Cl83": "Ge8 2.14", "Ge85": "H86 1.52, H89 1.52, H88 1.52, H87 1.52", "H86": "Ge85 1.52"}, "loewdin_charges_e": {"Ge8": 0.28, "Cl83": -0.19, "Ge85": 0.37, "H86": -0.05, "mean of all atoms": 0.03}, "gap_eV": {"r²SCAN+rVV10": 1.91, "HSE06-D3(BJ)": 2.32}, "dipole_e_Å": -1.39}, {"state": "the saddle", "is": "a saddle", "energy_eV": 2.27, "lengths_Å": {"Ge85–Ge8": 2.87, "H86–Cl83": 1.66, "Ge85–H86": 1.87, "Ge8–Cl83": 3.14}, "angles_deg": {"H86–Ge85–Ge8": 37, "Cl83–Ge8–Ge85": 63, "Ge85–H86–Cl83": 125, "Ge8–Cl83–H86": 25}, "imaginary_wavenumber_per_cm": 640, "stiff_vibrations_per_cm": [2175, 2216, 2240], "bonded_neighbours_Å": {"Ge8": "H86 1.78, Ge5 2.41, Ge4 2.41, Ge20 2.50, Ge85 2.87", "Cl83": "H86 1.66", "Ge85": "H87 1.51, H89 1.51, H88 1.52, H86 1.87, Ge8 2.87", "H86": "Cl83 1.66, Ge8 1.78, Ge85 1.87"}, "loewdin_charges_e": {"Ge8": 0.1, "Cl83": -0.3, "Ge85": 0.5, "H86": 0.1, "mean of all atoms": 0.03}, "gap_eV": {"r²SCAN+rVV10": 1.78, "HSE06-D3(BJ)": 2.19}, "dipole_e_Å": -1.0}, {"state": "the path's end", "is": "a minimum", "energy_eV": 2.03, "lengths_Å": {"Ge85–Ge8": 2.58, "H86–Cl83": 1.32, "Ge85–H86": 2.45, "Ge8–Cl83": 3.4}, "stiff_vibrations_per_cm": [2172, 2205, 2219, 2379], "bonded_neighbours_Å": {"Ge8": "Ge4 2.40, Ge5 2.40, Ge20 2.54, Ge85 2.58", "Cl83": "H86 1.32", "Ge85": "H87 1.51, H89 1.52, H88 1.52, Ge8 2.58", "H86": "Cl83 1.32"}, "loewdin_charges_e": {"Ge8": -0.05, "Cl83": -0.1, "Ge85": 0.39, "H86": 0.19, "mean of all atoms": 0.03}, "gap_eV": {"r²SCAN+rVV10": 1.76, "HSE06-D3(BJ)": 2.16}, "dipole_e_Å": -1.1}, {"state": "the surface after the step", "is": "a minimum", "lengths_Å": {"Ge85–Ge8": 2.47}, "stiff_vibrations_per_cm": [2176, 2205, 2222], "bonded_neighbours_Å": {"Ge8": "Ge4 2.43, Ge5 2.43, Ge85 2.47, Ge20 2.49", "Ge85": "H88 1.51, H89 1.51, H87 1.52, Ge8 2.47"}, "loewdin_charges_e": {"Ge8": 0.01, "Ge85": 0.37, "mean of all atoms": 0.03}, "gap_eV": {"r²SCAN+rVV10": 1.9, "HSE06-D3(BJ)": 2.3}, "band_edges_from_the_vacuum_eV": {"r²SCAN+rVV10": {"highest_filled": -6.36, "lowest_empty": -4.47}, "HSE06-D3(BJ)": {"highest_filled": -6.59, "lowest_empty": -4.29}}, "dipole_e_Å": -1.12}, {"state": "the leaving gas", "is": "a molecule of HCl", "lengths_Å": {"H86–Cl83": 1.28}, "stiff_vibrations_per_cm": [2973], "bonded_neighbours_Å": {"Cl83": "H86 1.28", "H86": "Cl83 1.28"}, "loewdin_charges_e": {"Cl83": -0.19, "H86": 0.28, "mean of all atoms": 0.05}, "homo_lumo_gap_eV": {"r²SCAN+rVV10": 7.77, "HSE06-D3(BJ)": 8.29}}]}, "structures": {"about": "Positions in Å of the reacting groups and the atoms that hold them, with the vacuum along +z. The slab is periodic in its plane, so two bonded atoms may be printed a cell apart. The minima and saddles are r²SCAN+rVV10's.", "the path's start": "Ge4 2.00 4.32 15.23; Ge5 6.00 4.32 15.22; Ge8 4.00 5.64 15.04; Ge20 4.00 7.10 13.12; Cl83 4.00 6.92 16.76; Ge85 3.93 6.27 20.27; H86 4.00 4.90 19.62; H87 3.89 6.12 21.79; H88 5.16 7.08 19.88; H89 2.67 6.99 19.81", "the saddle": "Ge4 1.92 4.20 15.17; Ge5 6.08 4.20 15.17; Ge8 4.00 5.42 15.27; Ge20 4.00 7.05 13.38; Cl83 3.99 8.37 16.33; Ge85 4.01 5.80 18.11; H86 3.99 6.73 16.49; H87 4.01 4.33 18.45; H88 5.28 6.53 18.46; H89 2.73 6.53 18.47", "the path's end": "Ge4 1.95 4.20 15.12; Ge5 6.05 4.20 15.12; Ge8 4.00 5.42 15.44; Ge20 4.00 7.02 13.46; Cl83 4.00 8.50 16.88; Ge85 4.00 5.56 18.01; H86 4.00 7.32 16.30; H87 4.00 4.12 18.47; H88 5.27 6.30 18.39; H89 2.73 6.30 18.40"}, "notes_on_the_results": {"doubts": ["DFT gives the path's end an imaginary vibration, of 296i cm⁻¹, so it may be no true minimum."]}, "run_times": ["relaxations with the learned potential PET-MAD and D3(BJ) (84 atoms): 39 s on 8 vCPUs (AMD EPYC).", "search for the step's paths with the learned potential PET-MAD and D3(BJ) (89 atoms): 1,059 s on 16 vCPUs (AMD EPYC).", "r²SCAN+rVV10 relaxation in our DFT code, with the learned potential PET-MAD choosing the steps, 3 runs (84 to 89 atoms): 69 to 418 s each on 16 vCPUs (AMD EPYC).", "r²SCAN+rVV10 single point in our DFT code, with a search for lower electronic states, 6 runs (84 to 89 atoms): 128 to 322 s each on 16 vCPUs (AMD EPYC, Intel Xeon).", "r²SCAN+rVV10 relaxation of a molecule in our DFT code, with the learned potential PET-MAD choosing the steps, 2 runs (2 to 5 atoms): 17 to 18 s each on 8 vCPUs (AMD EPYC).", "r²SCAN+rVV10 single point of a molecule in our DFT code, with a search for lower electronic states, 2 runs (2 to 5 atoms): 19 to 45 s each on 8 vCPUs (AMD EPYC, Intel Xeon).", "r²SCAN+rVV10 search for saddles and their ends in our DFT code, with the learned potential PET-MAD choosing the steps (89 atoms): 773 s on 16 vCPUs (AMD EPYC).", "rev-vdW-DF2 single point of a molecule in our DFT code, with a search for lower electronic states, 2 runs (2 to 5 atoms): 11 to 34 s each on 8 vCPUs (AMD EPYC, Intel Xeon).", "RPBE single point of a molecule in our DFT code, with a search for lower electronic states, 2 runs (2 to 5 atoms): 6 to 14 s each on 8 vCPUs (AMD EPYC, Intel Xeon).", "HSE06-D3(BJ) single point of a molecule in our DFT code, with a search for lower electronic states, 2 runs (2 to 5 atoms): 13 to 16 s each on 8 vCPUs (AMD EPYC, Intel Xeon).", "ωB97M-V single point of a molecule in our DFT code, with a search for lower electronic states, 2 runs (2 to 5 atoms): 36 to 43 s each on 8 vCPUs (AMD EPYC, Intel Xeon).", "rev-vdW-DF2 single point in our DFT code, with a search for lower electronic states (84 atoms): 93 s on 16 vCPUs (AMD EPYC).", "RPBE single point in our DFT code, with a search for lower electronic states (84 atoms): 94 s on 16 vCPUs (AMD EPYC).", "HSE06-D3(BJ) single point in our DFT code, with a search for lower electronic states (84 atoms): 21 s on one H200.", "ωB97M-V single point in our DFT code, with a search for lower electronic states (84 atoms): 66 s on one H200.", "rev-vdW-DF2 single points on 4 structures in our DFT code, with a search for lower electronic states (89 atoms): 1,771 s on 16 vCPUs (Intel Xeon).", "RPBE single points on 4 structures in our DFT code, with a search for lower electronic states (89 atoms): 406 s on 16 vCPUs (AMD EPYC).", "HSE06-D3(BJ) single points on 4 structures in our DFT code, with a search for lower electronic states (89 atoms): 6,550 s on 16 vCPUs (Intel Xeon).", "a run of our DFT code that needed more memory (87 atoms): 3,125 s on 16 vCPUs (Intel Xeon).", "ωB97M-V single points on 4 structures in our DFT code, with a search for lower electronic states (89 atoms): 315 s on one H100.", "r²SCAN+rVV10 force constants by finite differences in our DFT code, 5 runs (84 to 89 atoms): 479 to 2,116 s each on 16 vCPUs (AMD EPYC, Intel Xeon).", "r²SCAN+rVV10 force constants by finite differences in our DFT code, 2 runs (2 to 5 atoms): 53 to 55 s each on 8 vCPUs (AMD EPYC, Intel Xeon).", "single points of a molecule or a capped cluster in HSE06-D3(BJ), ωB97M-V, r²SCAN+rVV10, in a triple-zeta basis, in our DFT code, 7 runs (2 to 19 atoms): 4 to 31 s each on 8 vCPUs (AMD EPYC).", "CCSD(T) of a molecule or a capped cluster in a triple-zeta basis, with MP2 in a quadruple-zeta one, in our DFT code, 2 runs (14 to 17 atoms): 50 to 86 s each on 16 vCPUs (AMD EPYC, Intel Xeon 6975P-C).", "CCSD(T) of a molecule or a capped cluster in a triple-zeta basis, with MP2 in a quadruple-zeta one, in our DFT code, 2 runs (2 to 5 atoms): 4 to 5 s each on 8 vCPUs (AMD EPYC).", "CCSD(T) of a molecule or a capped cluster in a triple-zeta basis, with MP2 in a quadruple-zeta one, in our DFT code, 3 runs (19 atoms): 68 to 123 s each on 32 vCPUs (AMD EPYC 9755, Intel Xeon)."]}